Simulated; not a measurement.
{"film": "amorphous InGaZnO₄ of low density (5.53 g/cm³)", "defect": "one added H", "method": "Plane-wave PAW DFT in VASP 6.6.1, with the potentials In_d, Ga_d_GW, Zn, O and H, at 450 eV, in a periodic amorphous cell of about 72 metal atoms, made self-consistent at the one k-point (¼, ¼, ¼). Each run begins with a rough one in PBEsol, which in a charged cell gives a BRMIX warning, as it starts from neutral atoms. Every run is a single point at a structure that r²SCAN relaxed in our DFT code, in a cell that a learned potential had quenched. A defect's structure is a minimum from a search about one site. It needn't be the lowest there, nor its charge the stable one. The cell has one defect for about 100 O, and a uniform background cancels any charge. Its O are matched to the perfect film's by the least movement, which also names any vacant site, and a distance from the defect is from the nearest of that site and its H. r²SCAN and LAK are meta-GGAs, and HSE06 is a screened hybrid. A quadrupole coupling, as NMR sees it, is C_Q = eQV_zz/h, where V_zz is the largest principal value in size of the electric field gradient at the nucleus, with the atoms at rest and no spin. η is that tensor's asymmetry, from 0 to 1, and near 1 the sign of C_Q means little. Q is 2.85783 for ²H, −25.58 for ¹⁷O, 772 for ¹¹⁵In, 107 for ⁷¹Ga and 122 for ⁶⁷Zn, in mb (Pyykkö, Mol. Phys. 116, 1328, 2018), the last good to 8%. The cores are frozen, so their polarisation is left out. The atoms described are any H, any hydroxyl's O, the nearest metal to any H on metal and, where electrons are trapped, the nearby metal or pair of metals whose spheres gain most s electrons in r²SCAN. Beside an H, those must also match the metals that hold the electrons in our DFT code. If that leaves no O or no metal, the most changed one is added, which is that within 4 Å whose 1s level the defect moves most, up or down. In, Ga and Zn count as bonded to O within 2.65, 2.35 and 2.5 Å, and to H within 2.45, 2.2 and 2.25, and H to O within 1.3.", "film's_making": "The film is modelled by 8 cubic, periodic and stoichiometric cells of 168 atoms, with no surface and no hydrogen of their own. A learned potential cooled each from a melt, at 10 K/ps from 1,900 to 700 K, in a swollen box that it then released, which left it less dense, with wider voids. r²SCAN relaxed the cells to zero pressure, though a cube keeps a shear stress of about 1 GPa, and aged them: it put a vacancy (neutral, and +2) or a proton at each O, or a hydride beside each metal atom, relaxed, undid that and relaxed again, and kept any form that was over 0.04 eV lower with no O–O or metal–metal bond. A wider search can still find lower ones. A sputtered or ALD film isn't made so, and its structure may differ.", "known_errors": "Against PySCF's r²SCAN with all electrons in 11 small molecules, the gradients at In, Ga and Zn were on average 10 to 12% too small with the usual potentials, and 2 to 4% with semicore ones, which free the next s and p shells. With either they were about 4% too small at O, and 3% too large at H. In four cells of amorphous InGaZnO₄, semicore potentials raised In's by 10%, Ga's by 9% and Zn's by 4%. No value here is corrected for that. In five defects' cells with the usual potentials, a cutoff of 600 eV or four k-points moved an element's in r²SCAN by under 1% on average. No larger cell was tried, and no second code has repeated a film.", "lab_check": "Against seven measured couplings of Zn, Ga and O in crystalline oxides and hydroxides, r²SCAN's median miss was 20%, which misses our bar of 15%, LAK's 20% and HSE06's 18%. r²SCAN's were 20 to 26% too small at three Ga, 43% at the one Zn, and up to 17% too large at three O. With semicore potentials, which we tried afterwards, its median miss was 18%. We found none at In or H, or in a film.", "series": "Quadrupole couplings: added H atoms in amorphous InGaZnO₄ of low density (5.53 g/cm³)", "cell": {"name": "cell 6, site 78", "atoms_with_no_defect": "In24 Ga24 Zn24 O96", "side_Å": 13.27, "film's_density_g/cm³": 5.53}, "charge": "−1", "hydrogen_is": "H on metal", "atoms_within_4_Å_of_the_defect_or_described_below,_by_their_numbers_in_this_cell,_xyz_in_Å": "H 168: 0.00 0.00 0.00; Ga 31: 0.05 -1.52 -0.22; O 149: 1.37 1.74 0.77; Ga 41: 1.68 1.43 -1.07; O 148: 0.14 1.39 -2.06; O 84: -2.31 -0.04 -1.26; O 91: 1.08 -2.19 1.26; Zn 55: -1.66 1.79 -1.31; O 115: -1.46 -2.31 0.66; O 160: 0.76 -2.17 -1.77; O 139: 2.77 -0.04 -1.11; Ga 34: 0.14 3.14 1.09; O 165: -1.36 3.10 0.07; Ga 42: -0.50 -2.54 2.25; In 1: -3.20 -1.26 0.17; Ga 32: 2.66 1.40 2.04; O 96: -0.96 -1.15 3.37; In 16: 2.20 -1.07 -2.86; In 11: 3.11 -2.00 1.04; Ga 38: -2.68 -1.20 -2.63; O 138: -3.55 -0.05 1.77", "about_this_form": ["This form came from a search for H on metal, which usually isn't the lowest at this charge: in r²SCAN a hydroxyl beside a metal–metal bond is often lower.", "The film doesn't go back once this defect is undone, so its changes include a lasting rearrangement."], "nuclei": [{"nucleus": "²H of atom 168", "is": "an H on metal", "neighbours_(and_how_many_O_each_metal_has)": "Ga at 1.53 Å (3 O); nearest O at 2.35 and 2.49 Å", "C_Q_MHz": {"r²SCAN": 0.084, "LAK": 0.087, "HSE06": 0.085}, "η": {"r²SCAN": 0.11, "LAK": 0.11, "HSE06": 0.11}}, {"nucleus": "¹⁷O of atom 139", "is": "the most changed O within 4 Å", "neighbours_(and_how_many_O_each_metal_has)": "Ga at 1.83 Å (4 O), Zn at 2.02 Å (4 O), In at 2.11 Å (5 O)", "from_the_defect_Å": 2.98, "in_the_perfect_film": "Ga at 1.84 Å (4 O), Zn at 2.08 Å (4 O), In at 2.11 Å (5 O), In at 2.65 Å (6 O)", "moved_from_there_Å": 0.12, "in_the_perfect_film_in_r²SCAN": {"C_Q_MHz": 2.07, "η": 0.59}, "C_Q_MHz": {"r²SCAN": 2.76, "LAK": 2.5, "HSE06": 2.95}, "η": {"r²SCAN": 0.43, "LAK": 0.47, "HSE06": 0.41}}, {"nucleus": "⁷¹Ga of atom 31", "is": "the nearest metal to an H on metal", "neighbours": "O at 1.83, 1.92 and 1.92 Å; H at 1.53 Å; nearest metal Ga at 2.73 Å", "from_the_defect_Å": 1.53, "in_the_perfect_film": "O at 1.83, 1.92, 1.98, 2.02 and 2.06 Å; nearest metal Ga at 2.75 Å", "moved_from_there_Å": 1.62, "in_the_perfect_film_in_r²SCAN": {"C_Q_MHz": -16.5, "η": 0.72}, "C_Q_MHz": {"r²SCAN": 29.3, "LAK": 29.5, "HSE06": 30.1}, "η": {"r²SCAN": 0.86, "LAK": 0.86, "HSE06": 0.85}}], "other_atoms_within_4_Å": {"columns": "the atom (and its neighbours), its distance from the defect in Å, C_Q in MHz in the perfect film in r²SCAN, the same here in r²SCAN, LAK and HSE06, and η here in r²SCAN", "rows": ["O 149 (Ga3) 2.35 5.54 6.33 5.97 6.49 0.27", "Ga 41 (4 O) 2.45 13.2 11.7 11.7 12.2 0.51", "O 148 (Ga2Zn) 2.49 4.67 4.95 4.56 5.16 0.76", "O 84 (InGaZn) 2.63 5.16 4.94 4.64 5.11 0.51", "O 91 (InGa2) 2.75 6.13 5.99 5.58 6.25 0.79", "Zn 55 (4 O) 2.77 -15.7 -14.4 -14.5 -15.0 0.29", "O 115 (InGa2) 2.81 5.37 5.01 4.70 5.16 0.19", "O 160 (In2Ga) 2.90 -4.46 4.38 3.96 4.69 0.70", "Ga 34 (4 O) 3.33 14.0 14.8 14.7 15.4 0.58", "O 165 (GaZn2) 3.39 4.64 4.83 4.45 5.03 0.24", "Ga 42 (4 O) 3.43 13.8 15.7 15.7 16.3 0.66", "In 1 (5 O) 3.45 -227 225 221 238 0.84", "Ga 32 (4 O) 3.63 7.5 8.0 8.1 8.6 0.61", "O 96 (InGa2) 3.68 5.50 5.46 4.96 5.74 0.69", "In 16 (5 O) 3.76 188 166 165 175 0.76", "In 11 (5 O, was 6 O) 3.84 330 295 291 307 0.43", "Ga 38 (4 O) 3.94 -20.4 -19.9 -19.9 -20.8 0.01", "O 138 (In2Zn) 3.96 5.37 5.11 4.53 5.37 0.29"]}, "run_times": ["r²SCAN ground state, with core levels and field gradients, in VASP, 2 runs (168 to 169 atoms): 736 to 847 s each on 16 vCPUs (AMD EPYC, Intel Xeon).", "LAK ground state, with core levels and field gradients, in VASP (169 atoms): 707 s on 16 vCPUs (Intel Xeon).", "HSE06 ground state, with core levels and field gradients, in VASP (169 atoms): 3,728 s on 16 vCPUs (AMD EPYC)."]}